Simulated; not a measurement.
{"formula": "La2CoAgGa", "space_group": "P2_1/m", "property": "electric field gradients and quadrupole couplings", "method": {"name": "r²SCAN", "program": "dft", "known_error": "In our tests on 74 crystals, none a known magnet or with a U, 83 quadrupole couplings lay typically 10% from the measured ones, but small ones can be far off, and in four salts with nearly degenerate d orbitals Fe's Mössbauer splittings were mostly 1.6 to 3 times too large."}, "notes": ["The gradients are for atoms at rest. Vzz is the tensor's principal value of largest size. A coupling is the size of eQVzz/h, for the isotope's tabulated quadrupole moment Q (Stone, IAEA, INDC(NDS)-0833, 2021). A site's number counts its element's sites in the structure's order.", "The gradients are those of the magnetic state, whose order, uneven filling of the orbitals or slight distortion can give a site a gradient or an asymmetry that the structure's symmetry forbids. Where it makes a site's atoms differ, the largest is given. An NQR line leaves out the hyperfine field of that order, which would split it.", "The remaining notes are on the crystal's structure and ground state.", "r²SCAN puts the magnetic metals Cr, Fe and Co too low in energy beside many of their compounds, so one that has been made can seem unstable, most of all where that element is among its competing phases.", "r²SCAN can give a metal moments that are too large, or that the real one lacks, and can choose the wrong order."], "caution": "Some of these results are doubtful; see the notes after them.", "values": {"sites": {"La1": {"Vzz_1e21_V_per_m2": 5.16, "asymmetry": 0.61, "isotope": "139La", "quadrupole_coupling_size_MHz": 25.7, "highest_NQR_line_MHz": 5.29}, "La2": {"Vzz_1e21_V_per_m2": 14.5, "asymmetry": 0.14, "isotope": "139La", "quadrupole_coupling_size_MHz": 72.3, "highest_NQR_line_MHz": 15.5}, "Co": {"Vzz_1e21_V_per_m2": 3.3, "asymmetry": 0.18, "isotope": "59Co", "quadrupole_coupling_size_MHz": 33.6, "highest_NQR_line_MHz": 7.17}, "Ag": {"Vzz_1e21_V_per_m2": 9.02, "asymmetry": 0.14}, "Ga": {"Vzz_1e21_V_per_m2": -3.4, "asymmetry": 0.98, "isotope": "69Ga", "quadrupole_coupling_size_MHz": 14.1, "highest_NQR_line_MHz": 8.07}}}, "structure": {"cell": {"a": 7.43, "b": 4.563, "c": 7.957, "beta": 114.93}, "sites": [["La", "2e", 0.1725, 0.25, 0.3671], ["La", "2e", 0.2723, 0.25, 0.9238], ["Co", "2e", 0.9425, 0.25, 0.9602], ["Ag", "2e", 0.6277, 0.25, 0.3402], ["Ga", "2e", 0.5963, 0.25, 0.7388]], "relaxed_in": "r²SCAN", "starting_structure": "a calculated one from the Alexandria database"}, "ground_state": {"method": "r²SCAN", "program": "dft", "energy_above_hull_meV_per_atom": 89, "magnetic_order": "ferromagnetic"}, "notes_on_the_results": {"notes": ["By Löwdin's projections, Ga's p orbital along the axis of Vzz holds 0.84 electrons, and the two across it 0.83 each on average. These counts move charge from anions to cations, so they compare only between sites with like neighbours, and to about 0.03 electron. In our tests an imbalance of under 0.2 electron followed the gradient poorly.", "At La1, La2, Co and Ag, a coarser mesh of k-points may change the gradient by up to a quarter, or by 0.04 × 10²¹ V/m² where it is small.", "Where the asymmetry is near 1, Vzz's sign and axis say little."]}, "run_times": {"this_property": ["r²SCAN single point with electric field gradients, 2 runs (10 atoms, spin-polarised): 2.8 min (784 k-points) and 4.8 min (1,650 k-points) on 16 vCPUs (AMD EPYC).", "r²SCAN single point (10 atoms, 384 k-points, spin-polarised): 98 s on 16 vCPUs (AMD EPYC).", "Together these used 2.4 vCPU-hours."]}}